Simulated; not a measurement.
{"series": "The ions of FeCp(CO)X, in the gas", "what_changes": "the ligand X", "about": "These values are gathered from the members' own records, and the series may have further members that aren't given here. A pair of members is compared in the methods that have both. The methods disagree on it if two put it in opposite orders, each by more than any stated margin, and it's otherwise too close to tell if one is within that margin. Signs are counted likewise. A percentage is null where the mean size is within the margin. Agreement between methods doesn't show that they're right.", "quantities": [{"quantity": "the vertical ionisation energy, in eV", "methods_and_checks": ["Single points in PySCF, in a triple-zeta basis with diffuse functions (quadruple zeta for CCSD(T)), on ωB97X-D3(BJ) structures, with a shared spin–orbit shift and, unless the value is vertical, zero-point energy. A member may never have been made. The check that follows covers only the members that are marked as within it. On 24 measured vertical ionisation energies of transition metals' compounds (d⁰ and d¹⁰ halides and oxides, metallocenes and two carbonyls), ωB97M-V is off by a mean of 0.22 eV (2.3%), which passes the limit of 5% that was set beforehand, as do its trends."], "members": [{"member": "FeCpH(CO) (X = H)", "note": "In the reference determinant of B2GP-PLYP-D3(BJ), FeCpH(CO)⁺ at the neutral's structure is a mixture of spins (⟨S²⟩ is 4.10, against 3.75 for a pure quartet), which makes B2GP-PLYP-D3(BJ) less sure. In r²SCAN-D4, FeCpH(CO)⁺ at the neutral's structure slid away from the electronic state that it started in.", "ωB97M-V": 7.86, "PBE0-D3(BJ)": 7.73, "r²SCAN-D4": 7.86, "B2GP-PLYP-D3(BJ)": 8.12, "CCSD(T)": 7.86}, {"member": "FeCpMe(CO) (X = Me)", "note": "In the reference determinant of B2GP-PLYP-D3(BJ), FeCpMe(CO)⁺ at the neutral's structure is a mixture of spins (⟨S²⟩ is 4.11, against 3.75 for a pure quartet), which makes B2GP-PLYP-D3(BJ) less sure.", "ωB97M-V": 7.5, "PBE0-D3(BJ)": 7.34, "r²SCAN-D4": 7.41, "B2GP-PLYP-D3(BJ)": 7.73}, {"member": "FeCpEt(CO) (X = Et)", "note": "FeCpEt(CO) has 1 further Fe–C contact at a bonding distance (2.14 Å) and 1 further Fe–H contact at a bonding distance (1.66 Å). The methods disagree on the spin of FeCpEt(CO): the triplet is lower in PBE0-D3(BJ), by up to 0.03 eV. The relaxed FeCpEt(CO) is taken as the singlet in every method. In the reference determinant of B2GP-PLYP-D3(BJ), FeCpEt(CO)⁺ at the neutral's structure is a mixture of spins (⟨S²⟩ is 1.06, against 0.75 for a pure doublet), which makes B2GP-PLYP-D3(BJ) less sure.", "ωB97M-V": 6.88, "PBE0-D3(BJ)": 6.77, "r²SCAN-D4": 6.9, "B2GP-PLYP-D3(BJ)": 7.25}, {"member": "FeCp(SiH3)(CO) (X = SiH3, silyl)", "note": "In the reference determinant of B2GP-PLYP-D3(BJ), FeCp(SiH3)(CO)⁺ at the neutral's structure is a mixture of spins (⟨S²⟩ is 4.13, against 3.75 for a pure quartet), which makes B2GP-PLYP-D3(BJ) less sure. In B2GP-PLYP-D3(BJ), FeCp(SiH3)(CO)⁺ at the neutral's structure slid away from the electronic state that it started in. Its own record has more doubts.", "ωB97M-V": 7.82, "PBE0-D3(BJ)": 7.71, "r²SCAN-D4": 7.88, "B2GP-PLYP-D3(BJ)": 8.26}, {"member": "FeCpCl(CO) (X = Cl)", "note": "In the reference determinant of B2GP-PLYP-D3(BJ), FeCpCl(CO)⁺ at the neutral's structure is a mixture of spins (⟨S²⟩ is 4.32, against 3.75 for a pure quartet), which makes B2GP-PLYP-D3(BJ) less sure. The quintet of FeCpCl(CO) lies too close to its triplet to be sure of its spin.", "ωB97M-V": 7.93, "PBE0-D3(BJ)": 7.7, "r²SCAN-D4": 7.63, "B2GP-PLYP-D3(BJ)": 8.09}], "agreement": {"margin": 0.05, "all methods": {"on_each_member's_sign": {"agree": 5, "disagree": 0}, "on_each_pair's_order": {"agree": 7, "disagree": 2, "too_close_to_tell": 1}}, "PBE0-D3(BJ) against ωB97M-V": {"on_each_member's_sign": {"agree": 5, "disagree": 0}, "on_each_pair's_order": {"agree": 7, "disagree": 0, "too_close_to_tell": 3}, "mean_difference": -0.148, "mean_absolute_difference_as_percent_of_the_mean_size": 1.9, "mean_absolute_difference_in_changes_between_members_as_percent_of_their_mean_size": 11.8}, "r²SCAN-D4 against ωB97M-V": {"on_each_member's_sign": {"agree": 5, "disagree": 0}, "on_each_pair's_order": {"agree": 7, "disagree": 2, "too_close_to_tell": 1}, "mean_difference": -0.062, "mean_absolute_difference_as_percent_of_the_mean_size": 1.2, "mean_absolute_difference_in_changes_between_members_as_percent_of_their_mean_size": 33.7}, "B2GP-PLYP-D3(BJ) against ωB97M-V": {"on_each_member's_sign": {"agree": 5, "disagree": 0}, "on_each_pair's_order": {"agree": 7, "disagree": 1, "too_close_to_tell": 2}, "mean_difference": 0.292, "mean_absolute_difference_as_percent_of_the_mean_size": 3.8, "mean_absolute_difference_in_changes_between_members_as_percent_of_their_mean_size": 28.5}}}, {"quantity": "the adiabatic ionisation energy, in eV", "methods_and_checks": ["Single points in PySCF, in a triple-zeta basis with diffuse functions (quadruple zeta for CCSD(T)), on ωB97X-D3(BJ) structures, with a shared spin–orbit shift and, unless the value is vertical, zero-point energy. A member may never have been made. Each ion has the lowest form that any start reached. Other isomers weren't searched for, and may lie lower. The check that follows covers only the members that are marked as within it. On 23 measured adiabatic ionisation energies of transition metals' compounds (small oxides, carbonyls, Cp compounds and three monofluorides), ωB97M-V is off by a mean of 0.22 eV (2.9%), which passes the limit of 5% that was set beforehand, as do its trends."], "members": [{"member": "FeCpH(CO) (X = H)", "note": "FeCpH(CO)⁺ has 1 stretched or broken Fe–H bond (2.53 Å) and 1 new C–H contact at a bonding distance (1.11 Å). So this value isn't comparable with an intact ion's. ωB97M-V is 0.36 eV from CCSD(T) for this value, so the main value is unsure.", "ωB97M-V": 6.9, "PBE0-D3(BJ)": 6.87, "r²SCAN-D4": 7.35, "B2GP-PLYP-D3(BJ)": 6.91, "CCSD(T)": 7.26}, {"member": "FeCpMe(CO) (X = Me)", "note": "The methods disagree on the spin of FeCpMe(CO)⁺: the doublet is lower in B2GP-PLYP-D3(BJ), by up to 0.02 eV. The relaxed FeCpMe(CO)⁺ is taken as the quartet in every method. In the reference determinant of B2GP-PLYP-D3(BJ), FeCpMe(CO)⁺ is a mixture of spins (⟨S²⟩ is 4.19, against 3.75 for a pure quartet), which makes B2GP-PLYP-D3(BJ) less sure.", "ωB97M-V": 7.16, "PBE0-D3(BJ)": 7.07, "r²SCAN-D4": 7.24, "B2GP-PLYP-D3(BJ)": 7.5}, {"member": "FeCpEt(CO) (X = Et)", "note": "FeCpEt(CO) has 1 further Fe–C contact at a bonding distance (2.14 Å) and 1 further Fe–H contact at a bonding distance (1.66 Å). The methods disagree on the spin of FeCpEt(CO): the triplet is lower in PBE0-D3(BJ), by up to 0.03 eV. The relaxed FeCpEt(CO) is taken as the singlet in every method. In the reference determinant of B2GP-PLYP-D3(BJ), FeCpEt(CO)⁺ is a mixture of spins (⟨S²⟩ is 1.13, against 0.75 for a pure doublet), which makes B2GP-PLYP-D3(BJ) less sure.", "ωB97M-V": 6.67, "PBE0-D3(BJ)": 6.62, "r²SCAN-D4": 6.8, "B2GP-PLYP-D3(BJ)": 7.29}, {"member": "FeCp(SiH3)(CO) (X = SiH3, silyl)", "note": "FeCp(SiH3)(CO)⁺ has 1 new Fe–H contact at a bonding distance (1.67 Å). So this value isn't comparable with an intact ion's. In the reference determinant of B2GP-PLYP-D3(BJ), FeCp(SiH3)(CO) is a mixture of spins (⟨S²⟩ is 2.20, against 2.00 for a pure triplet), which makes B2GP-PLYP-D3(BJ) less sure. The quartet of FeCp(SiH3)(CO)⁺ lies too close to its doublet to be sure of its spin. Its own record has more doubts.", "ωB97M-V": 6.83, "PBE0-D3(BJ)": 6.92, "r²SCAN-D4": 6.76, "B2GP-PLYP-D3(BJ)": 6.89}, {"member": "FeCpCl(CO) (X = Cl)", "note": "The quintet of FeCpCl(CO) lies too close to its triplet to be sure of its spin. In the reference determinant of B2GP-PLYP-D3(BJ), FeCpCl(CO)⁺ is a mixture of spins (⟨S²⟩ is 4.39, against 3.75 for a pure quartet), which makes B2GP-PLYP-D3(BJ) less sure.", "ωB97M-V": 7.6, "PBE0-D3(BJ)": 7.47, "r²SCAN-D4": 7.51, "B2GP-PLYP-D3(BJ)": 7.85}], "agreement": {"margin": 0.05, "all methods": {"on_each_member's_sign": {"agree": 5, "disagree": 0}, "on_each_pair's_order": {"agree": 6, "disagree": 3, "too_close_to_tell": 1}}, "PBE0-D3(BJ) against ωB97M-V": {"on_each_member's_sign": {"agree": 5, "disagree": 0}, "on_each_pair's_order": {"agree": 9, "disagree": 0, "too_close_to_tell": 1}, "mean_difference": -0.042, "mean_absolute_difference_as_percent_of_the_mean_size": 1.1, "mean_absolute_difference_in_changes_between_members_as_percent_of_their_mean_size": 22.8}, "r²SCAN-D4 against ωB97M-V": {"on_each_member's_sign": {"agree": 5, "disagree": 0}, "on_each_pair's_order": {"agree": 8, "disagree": 1, "too_close_to_tell": 1}, "mean_difference": 0.1, "mean_absolute_difference_as_percent_of_the_mean_size": 2.3, "mean_absolute_difference_in_changes_between_members_as_percent_of_their_mean_size": 58.4}, "B2GP-PLYP-D3(BJ) against ωB97M-V": {"on_each_member's_sign": {"agree": 5, "disagree": 0}, "on_each_pair's_order": {"agree": 7, "disagree": 2, "too_close_to_tell": 1}, "mean_difference": 0.256, "mean_absolute_difference_as_percent_of_the_mean_size": 3.6, "mean_absolute_difference_in_changes_between_members_as_percent_of_their_mean_size": 68.5}}}, {"quantity": "the adiabatic electron affinity, in eV", "methods_and_checks": ["Single points in PySCF, in a triple-zeta basis with diffuse functions (quadruple zeta for CCSD(T)), on ωB97X-D3(BJ) structures, with a shared spin–orbit shift and, unless the value is vertical, zero-point energy. A member may never have been made. Each ion has the lowest form that any start reached. Other isomers weren't searched for, and may lie lower. The check that follows covers only the members that are marked as within it. On 36 measured adiabatic electron affinities of transition metals' compounds (mostly oxides and carbonyls, with only two halides), ωB97M-V is off by a mean of 0.20 eV (9.8%), which passes the limit of 12% that was set beforehand, as do its trends."], "members": [{"member": "FeCpH(CO) (X = H)", "note": "In the reference determinant of CCSD(T), FeCpH(CO)⁻ is a mixture of spins (⟨S²⟩ is 1.19, against 0.75 for a pure doublet), which makes CCSD(T) and B2GP-PLYP-D3(BJ) less sure.", "ωB97M-V": 0.99, "PBE0-D3(BJ)": 1.0, "r²SCAN-D4": 1.34, "B2GP-PLYP-D3(BJ)": 1.61, "CCSD(T)": 1.27}, {"member": "FeCpMe(CO) (X = Me)", "note": "In the reference determinant of B2GP-PLYP-D3(BJ), FeCpMe(CO)⁻ is a mixture of spins (⟨S²⟩ is 1.41, against 0.75 for a pure doublet), which makes B2GP-PLYP-D3(BJ) less sure.", "ωB97M-V": 0.95, "PBE0-D3(BJ)": 0.96, "r²SCAN-D4": 1.27, "B2GP-PLYP-D3(BJ)": 0.59}, {"member": "FeCpEt(CO) (X = Et)", "note": "FeCpEt(CO) has 1 further Fe–C contact at a bonding distance (2.14 Å) and 1 further Fe–H contact at a bonding distance (1.66 Å). FeCpEt(CO)⁻ has 1 stretched or broken Fe–C bond (3.12 Å) and 1 stretched or broken Fe–H bond (3.36 Å). So this value isn't comparable with an intact ion's. The methods disagree on the spin of FeCpEt(CO): the triplet is lower in PBE0-D3(BJ), by up to 0.03 eV. The relaxed FeCpEt(CO) is taken as the singlet in every method. The double hybrid lies 0.89 eV outside the other functionals' range for this value. Either side may be wrong, as where one determinant describes a species badly. Its own record has more doubts.", "ωB97M-V": 0.97, "PBE0-D3(BJ)": 1.05, "r²SCAN-D4": 1.05, "B2GP-PLYP-D3(BJ)": 0.09}, {"member": "FeCp(SiH3)(CO) (X = SiH3, silyl)", "note": "In the reference determinant of B2GP-PLYP-D3(BJ), FeCp(SiH3)(CO) is a mixture of spins (⟨S²⟩ is 2.20, against 2.00 for a pure triplet), which makes B2GP-PLYP-D3(BJ) less sure. In the reference determinant of B2GP-PLYP-D3(BJ), FeCp(SiH3)(CO)⁻ is a mixture of spins (⟨S²⟩ is 1.38, against 0.75 for a pure doublet), which makes B2GP-PLYP-D3(BJ) less sure.", "ωB97M-V": 1.52, "PBE0-D3(BJ)": 1.51, "r²SCAN-D4": 1.82, "B2GP-PLYP-D3(BJ)": 1.2}, {"member": "FeCpCl(CO) (X = Cl)", "note": "The methods disagree on the spin of FeCpCl(CO)⁻: the doublet is lower in r²SCAN-D4, by up to 0.25 eV. The relaxed FeCpCl(CO)⁻ is taken as the quartet in every method. The quintet of FeCpCl(CO) lies too close to its triplet to be sure of its spin. Its own record has more doubts.", "ωB97M-V": 1.67, "PBE0-D3(BJ)": 1.81, "r²SCAN-D4": 1.69, "B2GP-PLYP-D3(BJ)": 1.29}], "agreement": {"margin": 0.05, "all methods": {"on_each_member's_sign": {"agree": 5, "disagree": 0}, "on_each_pair's_order": {"agree": 4, "disagree": 4, "too_close_to_tell": 2}}, "PBE0-D3(BJ) against ωB97M-V": {"on_each_member's_sign": {"agree": 5, "disagree": 0}, "on_each_pair's_order": {"agree": 7, "disagree": 0, "too_close_to_tell": 3}, "mean_difference": 0.046, "mean_absolute_difference_as_percent_of_the_mean_size": 4.1, "mean_absolute_difference_in_changes_between_members_as_percent_of_their_mean_size": 18.6}, "r²SCAN-D4 against ωB97M-V": {"on_each_member's_sign": {"agree": 5, "disagree": 0}, "on_each_pair's_order": {"agree": 6, "disagree": 1, "too_close_to_tell": 3}, "mean_difference": 0.214, "mean_absolute_difference_as_percent_of_the_mean_size": 17.5, "mean_absolute_difference_in_changes_between_members_as_percent_of_their_mean_size": 45.2}, "B2GP-PLYP-D3(BJ) against ωB97M-V": {"on_each_member's_sign": {"agree": 5, "disagree": 0}, "on_each_pair's_order": {"agree": 5, "disagree": 2, "too_close_to_tell": 3}, "mean_difference": -0.264, "mean_absolute_difference_as_percent_of_the_mean_size": 42.0, "mean_absolute_difference_in_changes_between_members_as_percent_of_their_mean_size": 153.8}}}, {"quantity": "the peak of the total cross section for ionisation by electrons, in Å²", "methods_and_checks": ["The binary-encounter-Bethe (BEB) model, on PySCF's Hartree–Fock orbitals with its threshold moved to DFT's ionisation energy, or on G₀W₀'s levels from ωB97X-D3(BJ). Both have core potentials beyond Ne. On 1 measured peak cross section of a transition metal's compound, BEB on Hartree–Fock's levels is off by 0.30 Å² (2.0%), but that is too few to judge."], "members": [{"member": "FeCpH(CO) (X = H)", "BEB on Hartree–Fock's levels": 16.5, "BEB on G₀W₀'s levels": 19.0}, {"member": "FeCpMe(CO) (X = Me)", "BEB on Hartree–Fock's levels": 19.3, "BEB on G₀W₀'s levels": 22.2}, {"member": "FeCpEt(CO) (X = Et)", "note": "FeCpEt(CO) has 1 further Fe–C contact at a bonding distance (2.14 Å) and 1 further Fe–H contact at a bonding distance (1.66 Å). The methods disagree on the spin of FeCpEt(CO): the triplet is lower in PBE0-D3(BJ), by up to 0.03 eV. The relaxed FeCpEt(CO) is taken as the singlet in every method.", "BEB on Hartree–Fock's levels": 21.7, "BEB on G₀W₀'s levels": 25.5}, {"member": "FeCp(SiH3)(CO) (X = SiH3, silyl)", "note": "In the reference determinant of B2GP-PLYP-D3(BJ), FeCp(SiH3)(CO) is a mixture of spins (⟨S²⟩ is 2.20, against 2.00 for a pure triplet), which makes B2GP-PLYP-D3(BJ) less sure.", "BEB on Hartree–Fock's levels": 19.7, "BEB on G₀W₀'s levels": 22.8}, {"member": "FeCpCl(CO) (X = Cl)", "note": "The quintet of FeCpCl(CO) lies too close to its triplet to be sure of its spin.", "BEB on Hartree–Fock's levels": 18.7, "BEB on G₀W₀'s levels": 21.4}], "agreement": {"BEB on G₀W₀'s levels against BEB on Hartree–Fock's levels": {"on_each_member's_sign": {"agree": 5, "disagree": 0}, "on_each_pair's_order": {"agree": 10, "disagree": 0}, "mean_difference": 3.0, "mean_absolute_difference_as_percent_of_the_mean_size": 15.6, "mean_absolute_difference_in_changes_between_members_as_percent_of_their_mean_size": 26.3}}}, {"quantity": "the mean static electronic polarisability, in Å³", "methods_and_checks": ["ωB97M-V without its VV10 term, in PySCF, with all electrons in x2c-TZVPPall and diffuse functions. The polarisability is the electronic part alone, from the dipole in small static fields. The check that follows covers only the members that are marked as within it. On 16 measured polarisabilities (of hydrides, halides, three metallocenes and OsO4), ωB97M-V is off by a mean of 0.31 Å³ (3.6%), which passes the limit of 6% that was set beforehand, as do its trends."], "members": [{"member": "FeCpH(CO) (X = H)", "ωB97M-V": 14.6}, {"member": "FeCpMe(CO) (X = Me)", "ωB97M-V": 16.6}, {"member": "FeCpEt(CO) (X = Et)", "note": "FeCpEt(CO) has 1 further Fe–C contact at a bonding distance (2.14 Å) and 1 further Fe–H contact at a bonding distance (1.66 Å). The methods disagree on the spin of FeCpEt(CO): the triplet is lower in PBE0-D3(BJ), by up to 0.03 eV. The relaxed FeCpEt(CO) is taken as the singlet in every method.", "ωB97M-V": 17.3}, {"member": "FeCp(SiH3)(CO) (X = SiH3, silyl)", "note": "In the reference determinant of B2GP-PLYP-D3(BJ), FeCp(SiH3)(CO) is a mixture of spins (⟨S²⟩ is 2.20, against 2.00 for a pure triplet), which makes B2GP-PLYP-D3(BJ) less sure.", "ωB97M-V": 19.1}, {"member": "FeCpCl(CO) (X = Cl)", "note": "The quintet of FeCpCl(CO) lies too close to its triplet to be sure of its spin.", "ωB97M-V": 16.2}]}]}